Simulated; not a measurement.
{"formula": "Ti3Cu4", "space_group": "I4/mmm", "property": "vacancy", "of": {"defect": "Ti vacancy", "site": ["Ti", "2a", 0, 0, 0], "charge": 0}, "method": {"name": "r²SCAN supercell, relaxed in a fixed cell", "program": "dft", "known_error": "In 25 pure metals the vacancy's energy was 0.3 eV from the measured one on average and up to 1.1 eV off; no alloy or metallic compound was checked, and of magnetic compounds only two oxides, whose O vacancies were 0.3 and 0.9 eV too high."}, "notes": ["It is in an antiferromagnetic supercell of 112 atoms that repeats every 8.8 Å.", "In the compound the chemical potential of Ti is at most its element's, and wherever it is lower, the vacancy costs less by as much.", "An element's sites are numbered in the order in which the structure lists them.", "The remaining notes are on the crystal's structure and ground state.", "r²SCAN can give a metal moments that are too large, or that the real one lacks, and can choose the wrong order."], "caution": "The crystal's structure or ground state is in some doubt; see the notes after the results.", "structure": {"cell": {"a": 3.113, "c": 19.795}, "sites": [["Ti", "2a", 0, 0, 0], ["Ti", "4e", 0, 0, 0.293], ["Cu", "4e", 0, 0, 0.1342], ["Cu", "4e", 0, 0, 0.4295]], "relaxed_in": "r²SCAN", "starting_structure": "a measured one from the Crystallography Open Database"}, "values": {"formation_energy_with_its_atom_put_in_its_element_eV": 2.5, "the_same_with_no_atom_moved_eV": 2.65, "element_as": "ω-Ti (space group P6/mmm, lower in r²SCAN than its usual form)", "change_of_net_moment_muB": 1.6}, "ground_state": {"method": "r²SCAN", "program": "dft", "energy_above_hull_meV_per_atom": 0, "magnetic_order": "antiferromagnetic", "kind_of_order_is_decided_in_this_method": false}, "notes_on_the_results": {"notes": ["Of the sites that DFT relaxed, the cheapest is Ti1.", "Relaxing moves the nearest atoms: 10 Cu by 0.07 Å inwards on average; 4 Ti by 0.02 Å inwards on average.", "A learned potential (PET-OMat) gave DFT its first guess, and found no other low minimum by pushing the atoms around this vacancy. A further site was relaxed only with that potential, which puts Ti2 higher, though it can misrank them.", "The remaining notes are on the crystal's structure and ground state.", "The magnetic order is undecided, since the lowest states are too close to rank with confidence."]}, "run_times": {"this_property": ["Choice of a supercell: 2 s on 16 vCPUs (Intel Xeon).", "The learned potential PET-OMat, relaxations of a supercell with a vacancy (111 atoms, 2 defect positions): 35 s on 16 vCPUs (Intel Xeon).", "r²SCAN relaxation in a fixed cell, 2 runs (18 k-points, spin-polarised): 3.3 min (112 atoms, 4 steps) and 3.6 min (111 atoms, 3 steps) on 16 vCPUs (AMD EPYC).", "r²SCAN single point, 3 runs (spin-polarised): from 20 s (14 atoms, 800 k-points) to 9.0 min (111 atoms, 100 k-points) on 16 vCPUs (AMD EPYC), summing to 12 min.", "r²SCAN single point (14 atoms, 144 k-points, spin-polarised): 17 s on 4 vCPUs (AMD EPYC).", "Together these used 5.1 vCPU-hours.", "Its runs, timed or not, include those on the perfect crystal, but not any shared ones behind its element's energy."]}}